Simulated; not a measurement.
{"formula": "C16H24AgKN4O12", "space_group": "I4/m", "property": "electric field gradients and quadrupole couplings", "method": {"name": "r²SCAN+rVV10", "program": "dft", "known_error": "In our tests on 74 crystals, 83 quadrupole couplings of various elements lay typically 10% from the measured ones, and within 25% four times in five, though small ones can be far off."}, "notes": ["The gradients are for atoms at rest. Vzz is the tensor's principal value of largest size. A coupling is the size of eQVzz/h, for the isotope's tabulated quadrupole moment Q (Stone, IAEA, INDC(NDS)-0833, 2021). A site's number counts its element's sites in the structure's order.", "Our tests had no ²H, and no ¹⁴N in a molecule. Where water or a CH₃, NH₃ or NH₄ group turns, a measured coupling is an average, and can be far smaller.", "The remaining notes are on the crystal's structure and ground state.", "r²SCAN+rVV10 puts Cu's and Ag's filled d levels too high, so such a compound's gap is typically 0.6 to 1.1 eV too narrow, and can close."], "structure": {"cell": {"a": 11.242, "c": 8.331}, "sites": [["K", "2a", 0, 0, 0], ["Ag", "2b", 0, 0, 0.5], ["C", "16i", 0.0877, 0.2288, 0.3638], ["C", "16i", 0.1335, 0.3506, 0.4085], ["O", "8h", 0.1445, 0.3568, 0], ["O", "16i", 0.0735, 0.1898, 0.2275], ["N", "8h", 0.3337, 0.5641, 0], ["H", "16i", 0.0737, 0.4175, 0.3586], ["H", "16i", 0.1211, 0.3064, 0.0898], ["H", "16i", 0.1362, 0.7213, 0.1446]], "relaxed_in": "r²SCAN+rVV10", "starting_structure": "a measured one from the Crystallography Open Database"}, "values": {"sites": {"K": {"Vzz_1e21_V_per_m2": -1.61, "asymmetry": 0.0, "isotope": "39K", "quadrupole_coupling_size_MHz": 2.35, "highest_NQR_line_MHz": 1.17}, "Ag": {"Vzz_1e21_V_per_m2": 10.5, "asymmetry": 0.0}, "C1": {"Vzz_1e21_V_per_m2": 4.08, "asymmetry": 0.48}, "C2": {"Vzz_1e21_V_per_m2": 0.99, "asymmetry": 0.78}, "O1": {"Vzz_1e21_V_per_m2": -13.8, "asymmetry": 0.8, "isotope": "17O", "quadrupole_coupling_size_MHz": 8.53, "highest_NQR_line_MHz": 2.33}, "O2": {"Vzz_1e21_V_per_m2": -13.8, "asymmetry": 0.27, "isotope": "17O", "quadrupole_coupling_size_MHz": 8.54, "highest_NQR_line_MHz": 2.53}, "N": {"Vzz_1e21_V_per_m2": -4.16, "asymmetry": 0.21, "Vzz_axis": "at right angles to c", "isotope": "14N", "quadrupole_coupling_size_MHz": 2.05, "highest_NQR_line_MHz": 1.65}, "H1": {"Vzz_1e21_V_per_m2": 2.82, "asymmetry": 0.03, "isotope": "2H", "quadrupole_coupling_size_MHz": 0.195, "highest_NQR_line_MHz": 0.148}, "H2": {"Vzz_1e21_V_per_m2": 3.71, "asymmetry": 0.13, "isotope": "2H", "quadrupole_coupling_size_MHz": 0.256, "highest_NQR_line_MHz": 0.2}, "H3": {"Vzz_1e21_V_per_m2": 2.7, "asymmetry": 0.04, "isotope": "2H", "quadrupole_coupling_size_MHz": 0.187, "highest_NQR_line_MHz": 0.142}}}, "ground_state": {"method": "r²SCAN+rVV10", "program": "dft", "energy_above_hull_meV_per_atom": 162, "magnetic_order": "none"}, "notes_on_the_results": {"notes": ["By Löwdin's projections, N's p orbital along the axis of Vzz holds 1.46 electrons, and the two across it 1.27 each on average. These counts move charge from anions to cations, so they compare only between sites with like neighbours, and to about 0.03 electron. In our tests an imbalance of under 0.2 electron followed the gradient poorly.", "The remaining notes are on the crystal's structure and ground state.", "Its volume ends 6% smaller than in the measured structure from which it began. The calculation leaves out thermal and zero-point expansion."]}, "run_times": {"this_property": ["r²SCAN+rVV10 single point with electric field gradients (58 atoms, 96 k-points): 18 s on 16 vCPUs (AMD EPYC).", "r²SCAN+rVV10 single point (58 atoms, 96 k-points): 33 s on 16 vCPUs (AMD EPYC).", "Together these used 14 vCPU-minutes."]}}